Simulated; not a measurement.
{"formula": "ZnBe3O4", "space_group": "I-42m", "property": "surface energy and band edges", "of": {"face": "(1 1 0)", "terminations": ["O, with 2 Be at 0.17 Å beneath it as cut", "ZnBeO2, with O at 1.26 Å beneath it as cut"]}, "method": {"name": "r²SCAN on a slab, with HSE06 for the band edges that are marked so", "program": "dft", "known_error": "In our tests on ten faces, ionisation energies were on average 0.4 eV off in HSE06 and 0.8 in r²SCAN, and up to 1.1 and 1.7 too low (MgO), and seven faces' affinities 0.3 and 0.4 eV off on average, and up to 0.9 and 1.2; the surface energy is untested."}, "notes": ["The band edges are the crystal's own, and leave out the face's states in the gap, which either side may hold.", "The cut breaks 13.5 Be–O (1.65 to 1.68 Å) and 4.5 Zn–O (1.92 Å) bonds per nm², for the two new faces together.", "The slab's two sides differ, so its energy and stress are their means, and any pair of numbers is in the order of the terminations.", "The slab is bare and stoichiometric. A learned potential (PET-OMat) chose its cut and starting positions, from which r²SCAN relaxed it, with its middle held. A reconstruction may have been missed.", "The remaining notes are on the crystal's structure and ground state.", "The gap in r²SCAN is typically 20 to 30% too narrow, by our tests."], "structure": {"cell": {"a": 4.021, "c": 7.839}, "sites": [["Zn", "2a", 0, 0, 0], ["Be", "2b", 0, 0, 0.5], ["Be", "4d", 0, 0.5, 0.25], ["O", "8i", 0.2209, 0.2209, 0.3631]], "relaxed_in": "r²SCAN", "starting_structure": "a calculated one from the Materials Project", "slab": {"atoms": 48, "thickness_A": 17.1, "surface_cell": {"a": 4.84, "b": 4.84, "gamma": 108.1}}}, "values": {"mean_surface_energy_J_per_m2": 1.35, "ionisation_energy_eV": [7.44, 6.22], "electron_affinity_eV": [2.28, 1.06], "ionisation_energy_hse06_eV": [8.3, 6.93], "electron_affinity_hse06_eV": [1.93, 0.56], "filled_surface_states_above_valence_top_eV": 0.17, "empty_surface_states_below_conduction_bottom_eV": 1.05, "mean_tensile_surface_stress_averaged_over_directions_N_per_m": 0.1, "outer_atoms_move_out_from_slab_middle_A": [{"O": -0.01}, {"Zn": -0.03, "Be": -0.27, "O": -0.09}]}, "ground_state": {"method": "r²SCAN", "program": "dft", "energy_above_hull_meV_per_atom": 83, "magnetic_order": "none"}, "run_times": {"this_property": ["The learned potential PET-OMat, first guess at the structure, which DFT may not use (8 atoms): 9 s on 4 vCPUs (Intel Xeon).", "The learned potential PET-OMat, screening and relaxations of candidate slabs, 3 runs (at most 128 atoms): from 80 s (1 face) to 7.0 min (12 faces) on 16 vCPUs (AMD EPYC), summing to 10 min.", "r²SCAN relaxation in a fixed cell, 2 runs (cell with vacuum): 19 s (32 atoms, 16 k-points, 4 steps) and 79 s (64 atoms, 8 k-points, 5 steps) on 4 vCPUs (Intel Xeon).", "r²SCAN relaxation in a fixed cell, 6 runs (cell with vacuum): from 23 s to 67 s (both of those: 80 atoms, 6 k-points, 5 steps) on 16 vCPUs (AMD EPYC), summing to 4.6 min.", "r²SCAN single point, 7 runs: from 6 s (8 atoms, 225 k-points) to 46 s (64 atoms, 10 k-points, cell with vacuum) on 4 vCPUs, summing to 2.5 min.", "r²SCAN single point, 13 runs: from 14 s (80 atoms, 4 k-points, cell with vacuum) to 3.9 min (128 atoms, 56 k-points, cell with vacuum) on 16 vCPUs (AMD EPYC), summing to 9.8 min.", "r²SCAN single point with band energies, 4 runs (cell with vacuum): from 22 s (48 atoms, 25 k-points, bands at 24 k-points) to 97 s (128 atoms, 9 k-points, bands at 20 k-points) on 16 vCPUs (AMD EPYC), summing to 4.5 min.", "r²SCAN single point with band energies, 2 runs (8 atoms, bands at 1 k-point): 5 s (75 k-points) and 5 s (5×5×5 k-mesh) on 4 vCPUs (AMD EPYC).", "HSE06 single point with band energies (8 atoms, 75 k-points, bands at 1 k-point): 6 s on 16 vCPUs (AMD EPYC).", "HSE06 single point, 4 runs (cell with vacuum): from 21 s (32 atoms, 9 k-points) to 64 s (80 atoms, 4 k-points) on 16 vCPUs (AMD EPYC), summing to 3.3 min.", "Together these used 9.0 vCPU-hours.", "These runs were for 4 cuts of its faces together."]}}